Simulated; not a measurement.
{"formula": "Nb2MnCo9", "space_group": "P4/mmm", "property": "magnetocrystalline anisotropy and orbital moments", "method": {"name": "r²SCAN with spin–orbit coupling, in the projected form, by second variation, summed by tetrahedra, without the spins' canting", "program": "dft", "known_error": "On 20 ferromagnetic metals in our tests, given their measured structures and orders, it had the measured easy direction for 16 and the anisotropy constant within a factor of two for 10, but another order can reverse its sign. r²SCAN has no unique form for spins that can tilt. On 60 random magnets with small cells, in the DFT code but with smearing, older PAW data and coarser k-meshes, the spin–orbit part in its multicollinear form, which we trust less, differed from the projected form's by a median of 21%, and had the other sign for 6."}, "notes": ["The anisotropy is for 0 K, and includes the dipolar energy. We haven't tested the orbital moments against measurements.", "An element's sites are numbered as they come in the structure.", "The remaining notes are on the crystal's structure and ground state.", "r²SCAN puts the magnetic metals Cr, Fe and Co too low in energy beside many of their compounds, so one that has been made can seem unstable, most of all where that element is among its competing phases.", "r²SCAN can give a metal moments that are too large, or that the real one lacks, and can choose the wrong order."], "values": {"anisotropy_constant_MJ_per_m3": -0.6, "anisotropy_energy_meV_per_magnetic_atom": -0.053, "easy_plane_at_right_angles_to": "c", "direction_is_clear_of_the_k_point_error": true, "field_that_turns_it_out_of_the_plane_T": 1.4, "spin_magnetisation_T": 1.08, "orbital_moments_μB": {"spins along c": {"Nb": -0.005, "Mn": 0.015, "Co1": 0.076, "Co2": 0.023, "Co3": 0.037, "Co4": 0.076}, "spins along a": {"Nb": -0.006, "Mn": 0.017, "Co1": 0.08, "Co2": 0.021, "Co3": 0.035, "Co4": 0.069}}}, "structure": {"cell": {"a": 3.598, "c": 11.027}, "sites": [["Nb", "2g", 0, 0, 0.3371], ["Mn", "1a", 0, 0, 0], ["Co", "1c", 0.5, 0.5, 0], ["Co", "2e", 0, 0.5, 0.5], ["Co", "2h", 0.5, 0.5, 0.3354], ["Co", "4i", 0, 0.5, 0.1626]], "relaxed_in": "r²SCAN", "starting_structure": "a calculated one from the Alexandria database"}, "ground_state": {"method": "r²SCAN", "program": "dft", "energy_above_hull_meV_per_atom": 123, "magnetic_order": "ferromagnetic"}, "notes_on_the_results": {"notes": ["Spin–orbit coupling is added to the collinear state by second variation. In r²SCAN the spin moments within atomic spheres are Nb −0.33, Mn 3.55, Co1 1.77, Co2 0.57, Co3 0.87, Co4 1.70 μB. The magnetic atoms are taken to be those of Mn, Co1, Co2, Co3 and Co4.", "The spins lie in the plane at right angles to c. Along c they cost 0.053 meV per magnetic atom more, so K = −0.60 MJ/m³, to within about 0.03 from the k-points and how they are summed.", "In meV per magnetic atom, the energy along a less that along c is made of −0.0303 from spin–orbit coupling in second variation with smearing, +0.0002 from removing the smearing and −0.0233 from the dipolar fields between the atoms (without a sample's shape). Half the change in each element's spin–orbit energy is Nb +0.0045, Mn −0.0015, Co −0.0322. That splits what two elements cause together equally between them, and would add up to the first part if second order were exact.", "Orbital moments are means over a site's atoms, projected on orthogonalised (Löwdin) atomic orbitals, in second variation, and positive where parallel to the atom's spin.", "As a magnet it has no easy axis, and so no magnetic hardness.", "The dipolar part is summed over the spin density of the run without spin–orbit coupling. It leaves out each atom's field on itself, taking an atom to be all the points that lie nearest to it.", "In its projected form, r²SCAN sees the spin density only along the direction that is being tested, so a tilt of the spins away from that direction has no exchange field. Symmetry lets the spins cant when they lie along some of these directions. The projected form leaves out the energy of that canting, which can exceed the whole anisotropy, and reverse its sign.", "The finest k-mesh has 2,304 points. The directions' energies are summed on it by tetrahedra, which have no smearing but converge more slowly with the k-mesh. The density, the spin and orbital moments and the elements' shares have a Gaussian smearing of 0.1 eV. The PAW data and the cutoff, of 561 eV, are the defaults of the DFT code."]}, "run_times": {"this_property": ["r²SCAN single point (12 atoms, 288 k-points, spin-polarised): 42 s on 4 vCPUs (Intel Xeon).", "NumPy and SciPy, dipolar sum over the spin density: 8 s on 4 vCPUs (Intel Xeon).", "r²SCAN single point with force-theorem magnetic anisotropy, continued from the converged state (12 atoms, 288 k-points, 2,304-point k-mesh for the non-self-consistent bands, spin-polarised): 5.4 min on 4 vCPUs (Intel Xeon).", "Together these used 25 vCPU-minutes."]}}